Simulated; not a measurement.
{"formula": "Ni5Pt6Sb", "space_group": "Immm", "property": "electric field gradients and quadrupole couplings", "method": {"name": "r²SCAN", "program": "our DFT code", "known_error": "These runs use our DFT code's usual PAW data, as the ground state did."}, "notes": ["The gradients are for atoms at rest. Vzz is the tensor's principal value of largest size. A coupling is the size of eQVzz/h, for the isotope's tabulated quadrupole moment Q (Stone, IAEA, INDC(NDS)-0833, 2021). A site's number counts its element's sites in the structure's order.", "Spin–orbit coupling is left out, which can move the gradients at and beside Pt and Sb. In our tests it moved some heavy elements' by next to nothing, and Bi's in Bi₂Se₃ by over half.", "The gradients are those of the magnetic state, whose order, uneven filling of the orbitals or slight distortion can give a site a gradient or an asymmetry that the structure's symmetry forbids. Where it makes a site's atoms differ, the largest is given. An NQR line leaves out the hyperfine field of that order, which would split it.", "The remaining notes are on the crystal's structure and ground state.", "r²SCAN can give a metal moments that are too large, or that the real one lacks, and can choose the wrong order."], "caution": "Some of these results are doubtful; see the notes after them.", "values": {"sites": {"Ni1": {"Vzz_1e21_V_per_m2": 2.77, "asymmetry": 0.29, "isotope": "61Ni", "quadrupole_coupling_size_MHz": 10.9, "highest_NQR_line_MHz": 5.51}, "Ni2": {"Vzz_1e21_V_per_m2": -5.2, "asymmetry": 0.15, "isotope": "61Ni", "quadrupole_coupling_size_MHz": 20.4, "highest_NQR_line_MHz": 10.2}, "Ni3": {"Vzz_1e21_V_per_m2": -2.1, "asymmetry": 0.6, "isotope": "61Ni", "quadrupole_coupling_size_MHz": 8.23, "highest_NQR_line_MHz": 4.36}, "Pt1": {"Vzz_1e21_V_per_m2": -11.5, "asymmetry": 0.83, "Vzz_axis": "along c"}, "Pt2": {"Vzz_1e21_V_per_m2": 10.7, "asymmetry": 0.47, "Vzz_axis": "at 24° to its shortest bond (to Ni)"}, "Sb": {"Vzz_1e21_V_per_m2": 4.23, "asymmetry": 0.07, "isotope": "121Sb", "quadrupole_coupling_size_MHz": 55.5, "highest_NQR_line_MHz": 16.6}}}, "structure": {"cell": {"a": 3.921, "b": 7.268, "c": 11.708}, "sites": [["Ni", "2a", 0, 0, 0], ["Ni", "4i", 0, 0, 0.3298], ["Ni", "4j", 0.5, 0, 0.1695], ["Pt", "4h", 0, 0.2689, 0.5], ["Pt", "8l", 0, 0.2457, 0.1697], ["Sb", "2d", 0.5, 0, 0.5]], "relaxed_in": "r²SCAN", "starting_structure": "a calculated one from the Alexandria database"}, "ground_state": {"method": "r²SCAN", "program": "our DFT code", "energy_above_hull_meV_per_atom": 41, "magnetic_order": "ferromagnetic"}, "notes_on_the_results": {"notes": ["By Löwdin's projections in our DFT code, Pt1's d orbitals hold 9.08 electrons, and dxy + dx²−y² − (dxz + dyz)/2 − dz² is 0.00, with z along the axis of Vzz; Pt2's d orbitals hold 9.05 electrons, and dxy + dx²−y² − (dxz + dyz)/2 − dz² is −0.03, with z along the axis of Vzz. These counts move charge from anions to cations, so they compare only between sites with like neighbours, and to about 0.03 electron. A positive imbalance makes Vzz more positive, but uneven p orbitals, which aren't counted, often outweigh it.", "The gradient at Pt1 and Pt2 is what is left of large parts that cancel.", "The gradient at Ni1, Ni2 and Ni3 is less sure than the known error says. In our repeats of gradients over 0.3 × 10²¹ V/m² that passed our other checks, our DFT code's and VASP's sizes differed by over a quarter at 17 of 48 sites of Ni, against 4% of the sites of most other elements.", "At Ni1, Ni2, Ni3 and Sb, a coarser mesh of k-points may change the gradient by up to a quarter, or by 0.04 × 10²¹ V/m² where it is small.", "We haven't compared a gradient at Pt1 and Pt2 with measurement, so the known error doesn't cover it.", "Where the asymmetry is near 1, Vzz's sign and axis say little."]}, "run_times": {"this_property": ["Our DFT code, r²SCAN single point with electric field gradients (12 atoms, 1,152 k-points, spin-polarised): 86 s on 16 vCPUs (Intel Xeon).", "Our DFT code, r²SCAN single point with electric field gradients on a coarser k-mesh as a check (12 atoms, 540 k-points, spin-polarised): 86 s on 16 vCPUs (Intel Xeon).", "Our DFT code, r²SCAN single point (12 atoms, 640 k-points, spin-polarised): 3.2 min on 16 vCPUs (Intel Xeon).", "Together these used 97 vCPU-minutes."]}}